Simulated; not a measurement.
{"formula": "ScIr2", "space_group": "Fd-3m", "property": "relaxed structure and ground state", "method": {"name": "LAK", "program": "VASP 6.6.1", "in_general": "The crystal is relaxed with density functional theory in VASP, a plane-wave PAW code, using LAK, a meta-GGA functional, with spin. DFT starts from a learned potential's guess (PET-MAD or PET-OMat) where that lies near the starting structure, and from the starting structure too where the guess goes far. A few collinear magnetic orders are tried wherever a moment survives, and the relaxation keeps the starting symmetry unless such an order lowers it. All this is at 0 K, for perfectly ordered crystals, without zero-point energy, spin–orbit coupling, a Hubbard U or long-range dispersion forces. VASP gives the energies, forces and stresses, and our own optimiser moves the atoms and the cell, with the stress corrected for the finite cutoff."}, "values": {"volume_Å3_per_atom": 16.94, "density_g_per_cm3": 14.03, "formation_energy_eV_per_atom": -0.828, "band_gap_eV": 0.0, "magnetic_order": "none"}, "structure": {"origin_choice": 2, "cell": {"a": 7.408}, "sites": [["Sc", "8a", 0.125, 0.125, 0.125], ["Ir", "16d", 0.5, 0.5, 0.5]], "relaxed_in": "LAK", "starting_structure": "a measured one from the Crystallography Open Database", "before_relaxation": {"space_group": "Fd-3m", "origin_choice": 2, "cell": {"a": 7.348}, "sites": [["Sc", "8a", 0.125, 0.125, 0.125], ["Ir", "16d", 0.5, 0.5, 0.5]]}}, "measured": ["Measured at an unlisted temperature: a = 7.348 Å (Compton and Matthias, Acta Crystallographica 12, 651, 1959; COD 2310175). The relaxed volume is 2.5% larger."], "notes_on_the_results": {"notes": ["Relaxed ScIr₂: space group Fd-3m, 6 atoms in the primitive cell, 16.94 Å³ per atom, 14.03 g/cm³", "Neighbours: Sc has 12 Ir at 3.07 Å and 4 Sc at 3.21 Å. Ir has 6 Ir at 2.62 Å and 6 Sc at 3.07 Å [icosahedron].", "Formation energy: −0.828 eV per atom, from hcp Sc (space group P6_3/mmc, ferromagnetic in LAK, unlike the real metal) and fcc Ir (space group Fm-3m).", "Magnetism: no moments. No lower state came from starting with parallel or opposed spins.", "Band gap (LAK): none, so it is a metal. The density of states at the Fermi level, averaged over about 0.1 eV, is 0.61 per eV per atom."]}, "run_times": {"this_calculation": ["VASP, LAK single point, 8 runs (6 atoms): from 51 s (6×6×6 k-mesh, light settings) to 2.4 min (6×6×6 k-mesh, spin-polarised, light settings) on 4 vCPUs (AMD EPYC), summing to 13 min.", "VASP, LAK single point (12 atoms, 108 k-points, spin-polarised, light settings): 5.5 min on 16 vCPUs (AMD EPYC).", "The learned potential PET-OMat, finite-difference Hessian to precondition DFT's relaxation (6 atoms): 12 s on 4 vCPUs (AMD EPYC).", "VASP, LAK relaxation (6 atoms, 6×6×6 k-mesh, 3 steps): 3.3 min on 4 vCPUs (AMD EPYC).", "VASP, LAK single point with band energies (6 atoms, 432 k-points, bands at 45 k-points): 2.8 min on 4 vCPUs (AMD EPYC).", "Together these used 2.7 vCPU-hours."]}}